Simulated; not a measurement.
{"formula": "Ho2CuB8O16", "space_group": "Pbam", "property": "band gap and magnetic moments under pressure", "method": {"name": "r²SCAN, from cells of slightly less and more volume with the shape and atoms relaxed, at 0 K", "program": "our DFT code", "known_error": "In our tests of r²SCAN on nine mostly stiff crystals without moments, the gap's dE/d ln V was on average 1.0 eV from the measured one and its dE/dP 7 meV per GPa, though a soft crystal's error per GPa can be many times that, and those tests say nothing of a magnet's slopes; none of those tests used our PAW files with 4f in the core."}, "notes": ["With 4f held in the core, the band edges are those of the other electrons, and the real crystal may have a 4f level between them.", "The remaining notes are on the crystal's structure and ground state.", "Ho is calculated as trivalent, with its 4f electrons held in the core, so their moment and levels are left out. Its PAW file is pslibrary's, regenerated with an added f projector that was set by agreement with VASP.", "r²SCAN can choose the wrong magnetic order, or give one to a crystal that really has none."], "caution": "Some of these results are doubtful; see the notes after them.", "structure": {"cell": {"a": 6.119, "b": 8.433, "c": 10.179}, "sites": [["Ho", "4e", 0, 0, 0.318], ["Cu", "2a", 0, 0, 0], ["B", "4f", 0, 0.5, 0.3062], ["B", "4h", 0.1161, 0.3166, 0.5], ["B", "8i", 0.1192, 0.6934, 0.1228], ["O", "4g", 0.1489, 0.6261, 0], ["O", "4h", 0.0659, 0.1617, 0.5], ["O", "8i", 0.0645, 0.8458, 0.1398], ["O", "8i", 0.1496, 0.4004, 0.3839], ["O", "8i", 0.154, 0.5946, 0.2299]], "relaxed_in": "r²SCAN", "starting_structure": "a measured one from the Crystallography Open Database"}, "values": {"gap_slope_with_pressure_meV_per_GPa": -7.4, "gap_slope_with_log_volume_eV": 0.96, "least_direct_gap_slope_with_log_volume_eV": 0.96, "log_moment_slope_with_log_volume": null, "hydrostatic_bulk_modulus_GPa": 130}, "ground_state": {"method": "r²SCAN", "program": "our DFT code", "energy_above_hull_meV_per_atom": 23, "band_gap_eV": 1.81, "magnetic_order_without_4f_moments": "ferromagnetic", "kind_of_order_is_decided_in_this_method": false}, "notes_on_the_results": {"notes": ["With 2% less and more volume (steps of 0.02 in ln V), and the shape and atoms relaxed, in the same magnetic order, the pressure changes by +2.73 and −2.45 GPa, which is a bulk modulus of 130 GPa. Each 1% of volume changes a by 0.68%, b by 0.19% and c by 0.13%.", "The r²SCAN gap changes by −16 meV when squeezed and by +22 meV when stretched, so dE/d ln V is 0.96 eV and dE/dP is −7.4 meV per GPa.", "The least direct gap changes by −16 meV when squeezed and by +22 meV when stretched, so its dE/d ln V is 0.96 eV and its dE/dP is −7.4 meV per GPa.", "The moments are too weak for a slope, at 0.042 μB per atom. From the squeezed cell to the stretched one, the integral of the spin density's size is 0.042, 0.042 and 0.042 μB per atom.", "Its elastic constants didn't settle whether the structure is mechanically stable, and these results are for it with its symmetry kept.", "A slope of under 1 eV in the volume is within the method's error, so even its sign is unsure.", "The remaining notes are on the crystal's structure and ground state.", "The magnetic order is undecided, since the lowest states are too close to rank with confidence.", "The gap depends on the order: in r²SCAN and on the same k-points, another state, with opposed spins and no net moment, has a gap that is 0.09 eV wider.", "Without a U, the gap in r²SCAN of a compound with moments on an open d shell can be several times too narrow."]}, "run_times": {"this_property": ["Our DFT code, r²SCAN relaxation in a fixed cell, 6 runs (54 atoms, 72 k-points, spin-polarised): from 64 s to 4.0 min (both of those: 5 steps) on 16 vCPUs, summing to 16 min.", "Our DFT code, r²SCAN single point with band energies, 3 runs (54 atoms, 72 k-points, bands at 53 k-points, spin-polarised): 53 s to 2.7 min each on 16 vCPUs, summing to 5.9 min.", "Together these used 5.8 vCPU-hours."]}}